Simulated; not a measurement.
{"formula": "TiCoSi", "space_group": "Pnma", "property": "plasma frequency and Fermi velocity", "method": {"name": "r²SCAN", "program": "The DFT code and BoltzTraP2 26.3.1", "known_error": "In our tests on 28 metals, its plasma frequencies missed the measured ones by 13% in the median and were mostly too high, most of all in the magnets Fe and FeSn, at 1.7 and 2.6 times the measured."}, "notes": ["BoltzTraP2 interpolated the bands from 570 irreducible k-points. The sums over the Fermi surface are at 300 K, without spin–orbit coupling. The plasma frequency is Drude's, unscreened. All electrons are taken to have one mean free path λ, which isn't calculated. Correlations that make electrons heavier are left out.", "These are the figures of the magnetic order that is given, and can change much with that order.", "The remaining notes are on the crystal's structure and ground state.", "r²SCAN can give a metal moments that are too large, or that the real one lacks, and can choose the wrong order."], "caution": "The crystal's structure or ground state is in some doubt; see the notes after the results.", "values": {"plasma_frequency_eV": 1.64, "rms_fermi_velocity_1e5_m_per_s": 1.71, "resistivity_times_mean_free_path_1e-16_ohm_m2": 33.4, "lowest_plasma_frequency_eV": 1.57, "highest_plasma_frequency_eV": 1.68, "resistivity_times_mean_free_path_along_best_axis_1e-16_ohm_m2": 31.6, "resistivity_times_mean_free_path_along_worst_axis_1e-16_ohm_m2": 37.2, "spin_polarisation_of_current_percent": -12}, "structure": {"cell": {"a": 6.064, "b": 3.732, "c": 6.822}, "sites": [["Ti", "4c", 0.0109, 0.25, 0.1922], ["Co", "4c", 0.1498, 0.25, 0.5626], ["Si", "4c", 0.276, 0.25, 0.8856]], "relaxed_in": "r²SCAN", "starting_structure": "a calculated one from the Materials Project"}, "ground_state": {"method": "r²SCAN", "program": "dft", "energy_above_hull_meV_per_atom": 0, "magnetic_order": "ferromagnetic"}, "notes_on_the_results": {"notes": ["The plasma frequency is 1.68 eV along c, 1.67 along b and 1.57 along a, with a root mean square of 1.64.", "The resistivity times λ is 31.6 × 10⁻¹⁶ Ω m² along b, 31.9 along c and 37.2 along a, with a harmonic mean of 33.4.", "The mean plasma frequency is 1.09 eV for the majority spin and 1.23 eV for the minority spin, which add in squares. In these sums the two spins have 0.28 and 0.18 states per eV and atom, with root-mean-square velocities of 1.45 and 2.06 × 10⁵ m/s. With one relaxation time, the current's spin polarisation is 12%, in favour of the minority spin.", "The remaining notes are on the crystal's structure and ground state.", "Learned potentials relaxed some other structures of this formula and put them higher, and DFT didn't calculate them, so one may still be lower."]}, "run_times": {"this_property": ["r²SCAN single point with band energies, 5 runs (12 atoms, 588 k-points, spin-polarised): from 41 s (bands at 320 k-points) to 2.0 min (bands at 225 k-points) on 16 vCPUs, summing to 6.8 min.", "BoltzTraP2, band interpolation and Boltzmann transport, 3 runs (12 atoms, 14 bands): from 4 s (90 irreducible k-points) to 6 s (570 irreducible k-points) on 4 vCPUs (Intel Xeon), summing to 14 s.", "Together these used 1.8 vCPU-hours."]}}